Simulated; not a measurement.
{"molecule": "AlMe2(vinyl)", "what": "The cross section and rate for the ionisation of dimethyl(vinyl)aluminium by electrons, with its polarisability, in the gas", "formula": "C4H9Al", "ligands": {"Me": "methyl", "vinyl": "vinyl"}, "about": "Each species is calculated as one molecule in vacuum, in its lowest form found. Molecules are chosen to fill series, and some have never been made.", "series": ["The ions of MMe2(vinyl), in the gas", "The ions of Al(vinyl)X2, in the gas", "The ions of AlMe2X, in the gas", "The ions of AlMeₙ(vinyl), in the gas", "The ions of AlMe₃₋ₙ(vinyl)ₙ, in the gas"], "method": {"structure": "The lowest form found of the neutral, a singlet, from starts that the learned potential OrbMol-v2 proposed. It was relaxed in ωB97X-D3(BJ), in PySCF.", "cross_section": "The binary-encounter-Bethe (BEB) model of Kim and Rudd (Phys. Rev. A 50, 3954), a formula with no fitted constant, on the binding and kinetic energies of Hartree–Fock orbitals from PySCF 2.15.1. Those are in def2-TZVP. The level with the largest share (93%) of the orbital that ωB97X-D3(BJ)'s ion lacks is moved to ωB97M-V's vertical ionisation energy, as is any that lies above that, and the others keep Hartree–Fock's energies, which are often too deep. The rates depend strongly on those levels, so they're rougher than the peak. It's the total over all the ions that a collision gives, but leaves out excitation followed by autoionisation. Orbitals of like energies are listed together. Atoms beyond Ne have that basis uncontracted, and SBKJC core potentials, after Huo and Kim (Chem. Phys. Lett. 319, 576). Ionisation from those cores is left out.", "on_G₀W₀'s_levels": "The same sum, on ωB97X-D3(BJ)'s orbitals in that basis, with their binding energies from PySCF's G₀W₀ (density-fitted, by analytic continuation), and with no level moved. Each estimates a band of the photoelectron spectrum, without spin–orbit coupling, though beyond about 20 eV a real band often breaks up into satellites. Levels that DFT puts deeper than 40 eV only keep DFT's energies, and are marked so. A level's make-up is Löwdin's, in the free atoms' orbitals.", "dipole_and_polarisability": "ωB97M-V without its VV10 term, in PySCF, with all electrons in x2c-TZVPPall and diffuse functions. The polarisability is the electronic part alone, from the dipole in small static fields."}, "checks_against_measurements": ["On 13 measured peak cross sections of main-group molecules (etchants, CO2 and halides of Si, Ga, Ge and Sn), BEB on Hartree–Fock's levels is off by a mean of 1.54 Å² (20.6%), and it misses the limits that were set beforehand (20% in values, 50% in their differences, and 85% of those with the right sign). Its mean signed error is -9.8%, and its largest is 3.71 Å². Its differences between related molecules are 38% off, and 10 of the 11 that are clearly not zero have the right sign. On those 13, BEB on G₀W₀'s levels is off by 22.7%, and misses the limits too. On 7 more (alcohols, oxides of nitrogen and C2H2), which are too few to judge, the two are off by 12.5% and 20.6%, or 16.1% and 19.5% with a rough value for SiMe4.", "The rates, and the cross sections away from the peak, aren't checked.", "On 240 measured photoelectron bands up to 20 eV, of 50 small closed-shell molecules with no metal (matched in order), G₀W₀ is off by a mean of 0.24 eV (1.6%) and at most 1.0 eV, which passes the limit of 3% that was set beforehand. On 58 measured first bands of closed shells, many with heavy atoms, G₀W₀ is off by a mean of 0.15 eV (1.3%) and at most 0.5 eV, which passes the limit of 3% that was set beforehand. Radicals' aren't checked.", "On 16 measured polarisabilities (of hydrides, halides, three metallocenes and OsO4), ωB97M-V is off by a mean of 0.31 Å³ (3.6%), which passes the limit of 6% that was set beforehand, as do its trends. It had no case like this one, so this counts as unchecked."], "vertical_ionisation_energy_eV": {"ωB97M-V": 9.78, "PBE0-D3(BJ)": 9.5, "r²SCAN-D4": 9.3, "B2GP-PLYP-D3(BJ)": 9.76, "CCSD(T)": 9.91}, "Hartree–Fock_orbitals_[binding_eV,kinetic_eV,electrons]": [[10.1, 24.5, 2], [10.7, 27.4, 2], [10.8, 29.5, 2, "moved to the ionisation energy"], [13.5, 23.0, 2], [14.4, 24.8, 6], [14.6, 24.5, 2], [15.2, 30.9, 2], [16.9, 24.8, 2], [20.7, 32.9, 2], [24.7, 31.8, 4], [27.6, 39.9, 2], [304.8, 435.9, 8]], "BEB_cross_section_Å²": {"10 eV": 0.0304, "12 eV": 0.781, "15 eV": 2.24, "20 eV": 5.62, "30 eV": 10.2, "50 eV": 13.6, "70 eV": 14.2, "100 eV": 13.5, "200 eV": 10.4, "500 eV": 5.97, "1000 eV": 3.58}, "its_peak": {"eV": 68, "Å²": 14.2}, "BEB_rate_coefficient_for_Maxwellian_electrons_m³_per_s": {"kT = 2 eV": {"value": 3.9e-16, "with_the_methods'_highest_and_lowest_ionisation_energies": [3.8e-16, 4.4e-16]}, "kT = 3 eV": {"value": 3.2e-15, "with_the_methods'_highest_and_lowest_ionisation_energies": [3.1e-15, 3.4e-15]}, "kT = 5 eV": {"value": 2e-14, "with_the_methods'_highest_and_lowest_ionisation_energies": [2e-14, 2.1e-14]}, "kT = 10 eV": {"value": 1e-13, "with_the_methods'_highest_and_lowest_ionisation_energies": [1e-13, 1.1e-13]}}, "on_G₀W₀'s_levels": {"G₀W₀_levels_[binding_eV,kinetic_eV,electrons,make-up]": [[10.2, 26.5, 2, "96% C 2p"], [10.2, 29.2, 4, "72% C 2p"], [12.8, 24.2, 2, "60% C 2p, 24% H 1s"], [13.7, 25.3, 8, "60% C 2p, 36% H 1s"], [14.1, 30.2, 2, "68% C 2p, 22% H 1s"], [15.6, 24.8, 2, "68% C 2p, 25% H 1s"], [18.6, 33.7, 2, "33% C 2s, 31% H 1s"], [21.8, 32.6, 4, "51% C 2s, 38% H 1s"], [23.9, 40.4, 2, "65% C 2s"], [278.9, 435.5, 8, "99% C 1s", "DFT's"]], "BEB_cross_section_Å²": {"12 eV": 0.751, "15 eV": 2.51, "20 eV": 6.2, "30 eV": 11.2, "50 eV": 14.7, "70 eV": 15.2, "100 eV": 14.5, "200 eV": 11.1, "500 eV": 6.34, "1000 eV": 3.8}, "its_peak": {"eV": 67, "Å²": 15.2}, "BEB_rate_coefficient_for_Maxwellian_electrons_m³_per_s": {"kT = 2 eV": 4.1e-16, "kT = 3 eV": 3.4e-15, "kT = 5 eV": 2.2e-14, "kT = 10 eV": 1.1e-13}, "agreement": "Its first level, at 10.16 eV, is 4% above ωB97M-V's vertical ionisation energy. Its peak is 8% above that on Hartree–Fock's levels, and its rate at kT = 3 eV is 7% above theirs."}, "in_ωB97M-V": {"dipole_moment_D": 0.04, "mean_polarisability_Å³": 11.6}, "atoms_in_ωB97X-D3(BJ)_Å": "Al 0.000 0.000 0.000; C 1.405 -0.364 -1.307; H 2.170 0.427 -1.364; H 0.978 -0.488 -2.318; H 1.921 -1.314 -1.077; C -1.437 -1.285 0.326; H -1.379 -1.690 1.353; H -2.433 -0.818 0.234; H -1.405 -2.143 -0.366; C -1.014 1.851 1.930; C -0.028 1.644 1.041; H -1.815 1.114 2.083; H -1.086 2.754 2.552; H 0.728 2.439 0.959", "run_times": ["ωB97X-D3(BJ) relaxations of a neutral species, with its vibrations, and its single points in four functionals and with spin–orbit coupling, and its ions at that structure, its Hartree–Fock orbitals and its dipole in small fields, in PySCF (14 atoms): 431 s on 4 vCPUs (AMD EPYC).", "ωB97X-D3(BJ) single points of a neutral and its cation, with the neutral's Hartree–Fock orbitals and G0W0 levels, in PySCF (14 atoms): 58 s on 4 vCPUs (Intel Xeon)."]}